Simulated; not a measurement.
{"step": "In–O + H₂ → In–H + H–O", "site": "one of the stack's own In–O bonds", "place": "0.3 Å into the amorphous Al₂O₃ from interface 1, bixbyite In₂O₃(001) under amorphous Al₂O₃", "stack": "amorphous Al₂O₃ on bixbyite In₂O₃(001)", "series": ["the step X–Y + H₂ → X–H + H–Y (X and Y are the bond's own atoms), at the bonds of one interface in a stack of amorphous Al₂O₃ on bixbyite In₂O₃(001), at interface 1, bixbyite In₂O₃(001) under amorphous Al₂O₃"], "model": "The clean cell has 230 atoms and is 10.2 × 10.2 Å in the plane. It repeats 15 Å of bixbyite In₂O₃ and 12 Å of amorphous Al₂O₃, with no vacuum. The periodic stack has 15 Å of bixbyite In₂O₃(001), at its own lattice, and 12 Å of amorphous Al₂O₃, with two abrupt interfaces and no hydrogen. The glass was melted and quenched between the crystal's faces, with springs to keep the crystal whole, on the learned potential NEP89, and then annealed on the learned potential PET-MAD, while a restraint kept the layers from polarising along the normal. This one was chosen from 8 that r²SCAN relaxed, by their energies, gaps, built-in fields and odd coordinations. r²SCAN aged it by keeping whichever of 140 local disturbances lowered it, and relaxed its atoms and its period. It is one model of many possible local structures. The disorder of so small a cell leaves a built-in field of about 0.5 V/nm in the film, in HSE06, which shifts its levels with depth.", "method": "Plane-wave PAW DFT in our DFT code, with waves that fade out about a cutoff of 510 eV and end at 561, the one k-point (¼, ¼, ¼) and 0.01 eV of Gaussian smearing. A model of springs sketched routes for this step, with its possible partners and the sides from which they meet. PET-MAD and another learned potential followed those, and proposed 2 routes. The meta-GGA r²SCAN took a single point at each one's top, and relaxed the ends of each, with all atoms free in a fixed lattice. It ran a climbing-image nudged elastic band of five inner images on 1 of them. The screened hybrid HSE06 then relaxed that route's ends and band again. The values in the double range-separated hybrid HISS are single points on HSE06's structures. The values in r²SCAN+rVV10 and the GGA RPBE are single points on r²SCAN's structures. The periodic images of each stage's fitted dipole are removed by this study's own model of layered dielectrics. Every functional's start, top and end were solved with a search for lower electronic states. This is one step at one site of one model, and another mechanism can be lower. The energies have no vibrations, tunnelling or temperature.", "known_errors": "Against 10 measured activation energies of H₂'s reaction with dangling bonds and of the H's loss, with zero-point terms, HSE06 was 0.35 eV off on average (16% of their size). That missed our marks, but beat predicting no change between like cases. The others' mean misses were: HISS 0.36 eV (17%), r²SCAN 0.39 eV (18%). At the Si and Ge of a channel, its barriers counted from H₂ in the gas were on average 0.33 eV too low (21%), and its energies to free an H atom 0.48 eV too high (18%). Some of the measured barriers count from H₂ dissolved in the oxide, which could move that first error by 0.1 eV (6%) either way. Those are all in Si, SiGe, SiC or SiO₂, and no other material's, passivant's or step's energy was checked. In 162 cases drawn at random, a wider search from another seed found a top over 0.1 eV lower in r²SCAN for 11, by up to 1.05 eV (65% of its barrier). In 124 cases, VASP's r²SCAN barrier on the same structures differed by 0.01 eV on average (0.9%).", "notes": ["In HSE06 and r²SCAN no part of the molecule ends on the bond's own In48.", "In r²SCAN another route's end, with the products placed otherwise, lies 0.09 eV under this one's, so the barrier from there is that much higher."], "conventions": "The reaction energy is the end's less the start's. Each is this route's own local minimum, with the reactants or the products side by side, and their lowest form can lie well under it. Atoms keep their numbers in the clean stack, but for added ones and the site's own H, which follow those, and z runs across the layers. Each near atom is given in one periodic image, so a bond may cross the cell's edge. An IAO charge is an atom's charge in our DFT code's intrinsic atomic orbitals.", "bonds_in_HSE06": {"broken": ["In45–O194", "Al151–O193", "H231–H232"], "formed": ["In45–H231", "Al140–O216", "Al151–O227", "O193–H232"]}, "barrier_eV": {"HSE06": 0.22, "HISS": 0.31, "r²SCAN": 0.23, "r²SCAN+rVV10": 0.23, "RPBE": 0.19}, "reverse_barrier_eV": {"HSE06": 0.75, "HISS": 0.78, "r²SCAN": 0.65, "r²SCAN+rVV10": 0.65, "RPBE": 0.66}, "reaction_energy_eV": {"HSE06": -0.53, "HISS": -0.47, "r²SCAN": -0.42, "r²SCAN+rVV10": -0.42, "RPBE": -0.47}, "eV over the neutral site alone and H₂ in the gas": {"start": {"HSE06": 1.2, "HISS": 1.17, "r²SCAN": 1.05, "r²SCAN+rVV10": 0.92, "RPBE": 1.49}, "top": {"HSE06": 1.42, "HISS": 1.48, "r²SCAN": 1.28, "r²SCAN+rVV10": 1.15, "RPBE": 1.68}, "end": {"HSE06": 0.67, "HISS": 0.69, "r²SCAN": 0.63, "r²SCAN+rVV10": 0.5, "RPBE": 1.02}}, "agreement_of_the_functionals": {"spread_of_the_barrier": "0.12 eV, or 55% of HSE06's barrier", "all_give_the_reaction_energy_one_sign": true}, "paths": {"HSE06": {"distance_along_it_angstrom": [0.0, 0.52, 1.13, 1.68, 2.27, 3.0, 3.62], "uncorrected_energy_eV": [0.0, 0.03, 0.09, 0.22, -0.05, -0.45, -0.53], "lengths_angstrom": {"In45–O194": [2.38, 2.5, 2.71, 2.83, 2.98, 3.05, 3.12], "In45–H231": [2.4, 2.28, 2.11, 1.9, 1.77, 1.75, 1.76], "In48–O193": [2.45, 2.5, 2.55, 2.66, 2.78, 2.66, 2.45], "In48–H231": [2.75, 2.8, 2.98, 3.02, 3.09, 3.1, 3.16], "Al140–O216": [2.38, 2.3, 2.21, 2.14, 2.07, 2.03, 2.02], "Al151–O193": [1.76, 1.76, 1.77, 1.82, 1.99, 2.68, 2.81], "Al151–O227": [2.9, 2.91, 2.89, 2.84, 2.54, 1.85, 1.81], "O193–H232": [2.19, 1.97, 1.78, 1.33, 1.0, 0.97, 0.96], "H231–H232": [0.75, 0.75, 0.77, 0.9, 1.4, 1.64, 2.17]}}, "r²SCAN": {"distance_along_it_angstrom": [0.0, 0.51, 1.17, 1.69, 2.26, 2.9, 3.59], "uncorrected_energy_eV": [0.0, 0.02, 0.11, 0.23, 0.06, -0.32, -0.42], "lengths_angstrom": {"In45–O194": [2.38, 2.48, 2.69, 2.8, 2.95, 3.02, 3.11], "In45–H231": [2.4, 2.28, 2.09, 1.89, 1.77, 1.76, 1.76], "In48–O193": [2.47, 2.52, 2.59, 2.69, 2.73, 2.65, 2.45], "In48–H231": [2.74, 2.8, 2.98, 2.99, 3.07, 3.08, 3.17], "Al140–O216": [2.38, 2.3, 2.2, 2.14, 2.06, 2.03, 2.01], "Al151–O193": [1.76, 1.76, 1.77, 1.83, 2.05, 2.67, 2.81], "Al151–O227": [2.88, 2.89, 2.88, 2.8, 2.41, 1.85, 1.8], "O193–H232": [2.2, 1.99, 1.75, 1.31, 1.01, 0.97, 0.97], "H231–H232": [0.74, 0.75, 0.77, 0.92, 1.37, 1.6, 2.23]}}}, "hydrogen's_vibrations_in_r²SCAN": {"moving_atoms_with_all_others_held": ["H231", "H232"], "harmonic_modes_per_cm": {"start": [368, 497, 628, 800, 916, 4288], "top": ["16i", 592, 1172, 1217, 1565, 2084], "end": [570, 699, 786, 890, 1647, 3582], "H₂ in the gas": [4437]}, "zero_point_energy_to_add_eV": {"barrier": {"H": -0.054, "D": -0.038}, "top_over_H₂_in_the_gas": {"H": 0.14, "D": 0.1}, "reverse_barrier": {"H": -0.096, "D": -0.068}, "reaction_energy": {"H": 0.042, "D": 0.03}}}, "rates": {"about": "Estimates as (kT/h) exp(−barrier/kT), with any zero-point term above, and with no entropy or tunnelling. They are for atoms that already lie as at that end, so the supply of a reactant isn't in them. A barrier under 0.15 eV has none, nor has a path with no top between its ends, or an end that is held or that lies over a dip. The isotope ratio is from the harmonic partition functions of the modes above. An error of 0.1 eV is a factor of 18 at 125 °C, and of 6 at 400 °C.", "forward at 125 °C": {"log10_per_second": {"HSE06": 10.8, "HISS": 9.7, "r²SCAN": 10.7, "r²SCAN+rVV10": 10.7}, "spread_in_decades": 1.1, "rate_over_that_with_D_for_every_moving_H": 2.3}, "forward at 400 °C": {"log10_per_second": {"HSE06": 11.9, "HISS": 11.2, "r²SCAN": 11.8, "r²SCAN+rVV10": 11.8}, "spread_in_decades": 0.7, "rate_over_that_with_D_for_every_moving_H": 2.1}, "reverse at 125 °C": {"log10_per_second": {"HSE06": 4.6, "HISS": 4.3, "r²SCAN": 5.9, "r²SCAN+rVV10": 5.9, "RPBE": 5.8}, "spread_in_decades": 1.6, "rate_over_that_with_D_for_every_moving_H": 2.7}, "reverse at 400 °C": {"log10_per_second": {"HSE06": 8.3, "HISS": 8.0, "r²SCAN": 9.0, "r²SCAN+rVV10": 9.0, "RPBE": 8.9}, "spread_in_decades": 1.0, "rate_over_that_with_D_for_every_moving_H": 2.1}}, "electrons_in_HSE06": {"gap of bixbyite In₂O₃, eV": 2.6, "start": {"iao_charges": {"H231": 0.06, "H232": 0.02, "In48": 1.25, "O193": -0.92}}, "top": {"iao_charges": {"H231": -0.14, "H232": 0.21, "In48": 1.25, "O193": -0.85}, "localised orbitals over the valence edge of bixbyite In₂O₃": [{"eV": 0.08, "spin": "both", "filling": 1.0, "largest_shares": {"O194": 0.24, "O193": 0.15, "H231": 0.12, "O216": 0.09}}]}, "end": {"iao_charges": {"H231": -0.2, "H232": 0.38, "In48": 1.27, "O193": -0.79}, "localised orbitals over the valence edge of bixbyite In₂O₃": [{"eV": 0.59, "spin": "both", "filling": 1.0, "largest_shares": {"H231": 0.36, "O194": 0.12, "O97": 0.1, "O86": 0.07}}]}}, "ends_in_HSE06": {"start": [{"atom": "H231", "bonds_angstrom": {"H232": 0.745}}, {"atom": "H232", "bonds_angstrom": {"H231": 0.745}}, {"atom": "In48", "bonds_angstrom": {"O172": 2.095, "O100": 2.103, "O114": 2.171, "O97": 2.222, "O206": 2.28, "O193": 2.449}}, {"atom": "O193", "bonds_angstrom": {"Al147": 1.758, "Al151": 1.759, "In48": 2.449}, "bond_angles_degrees": [83.1, 102.9, 173.7]}], "end": [{"atom": "H231", "bonds_angstrom": {"In45": 1.758}}, {"atom": "H232", "bonds_angstrom": {"O193": 0.963}}, {"atom": "In48", "bonds_angstrom": {"O172": 2.106, "O100": 2.154, "O97": 2.189, "O114": 2.207, "O206": 2.261, "O193": 2.446}}, {"atom": "O193", "bonds_angstrom": {"H232": 0.963, "Al147": 1.792, "In48": 2.446}, "bond_angles_degrees": [103.0, 108.3, 117.5]}]}, "near_atoms_in_HSE06_angstrom": {"start": {"H232": [-0.55, 0.5, -0.6], "H231": [-0.93, 0.6, -1.23], "O193": [-0.31, -1.07, 0.9], "Al147": [-1.72, -0.13, 1.37], "In45": [1.43, 0.57, -1.68], "Al151": [1.16, -2.0, 0.62], "O190": [2.14, -0.85, -0.24], "O114": [-2.57, -0.85, -0.36], "O188": [1.0, 1.86, 1.72], "In48": [-1.04, -2.15, -1.18], "O119": [-1.92, 1.68, 0.98], "O97": [0.09, -0.93, -2.66], "O194": [0.61, 2.48, -0.52], "Al121": [-0.49, 2.79, 0.89], "O172": [0.59, -3.27, -0.48], "Al138": [0.51, 1.01, 3.17], "O178": [-1.22, 0.58, 3.09], "O103": [-2.17, 1.45, -2.65], "O86": [0.56, 1.84, -3.2], "O115": [2.03, -2.36, 2.07], "In42": [-0.79, 3.13, -2.01], "In43": [-3.75, 0.51, -1.52], "In37": [-0.89, 0.46, -4.1], "O206": [-2.46, -3.48, -0.01], "O100": [-1.89, -3.18, -2.8], "O227": [3.4, -3.36, -0.6], "O216": [2.75, 4.1, -0.17], "Al140": [4.32, -4.38, 0.45]}, "top, those over 0.1 Å from the start": {"H232": [0.0, 0.0, 0.0], "H231": [-0.09, 0.63, -0.64], "O193": [-0.19, -0.92, 0.94], "O190": [2.25, -0.92, -0.26], "O114": [-2.46, -0.81, -0.34], "O194": [0.64, 2.88, -0.45], "O216": [2.89, 4.17, -0.14]}, "end, those over 0.1 Å from the start": {"H232": [0.51, -0.52, 0.78], "H231": [-0.09, 0.87, -0.78], "Al147": [-1.78, -0.03, 1.31], "In45": [1.36, 0.43, -1.68], "Al151": [1.95, -2.53, 0.32], "O190": [2.24, -0.91, -0.18], "O188": [0.94, 1.84, 1.63], "In48": [-0.93, -2.16, -1.13], "O119": [-1.93, 1.75, 0.91], "O97": [0.09, -1.07, -2.73], "O194": [0.71, 3.19, -0.38], "Al121": [-0.5, 2.9, 0.89], "O172": [0.7, -3.37, -0.56], "O115": [2.09, -2.46, 2.04], "O227": [3.34, -3.36, -0.48], "O216": [3.01, 4.2, -0.12], "Al140": [4.33, -4.53, 0.44]}}, "run_times": ["r²SCAN relaxation in our DFT code (230 atoms): 73 s on 16 vCPUs (AMD EPYC).", "r²SCAN single point with a search for lower states in our DFT code, 4 runs (230 to 232 atoms): 100 to 242 s each on 16 vCPUs (AMD EPYC, Intel Xeon).", "sketches of the reaction's routes from a model of springs: 5 s on 2 vCPUs (AMD EPYC).", "searches for saddles and their ends with a learned potential, and not DFT (232 atoms): 23 s on one shared H100.", "r²SCAN single point in our DFT code, 2 runs (232 atoms): 35 to 50 s each on 16 vCPUs (AMD EPYC).", "r²SCAN relaxation of a reaction's end in our DFT code, 4 runs (232 atoms): 66 to 208 s each on 16 vCPUs (AMD EPYC, Intel Xeon).", "search of the reaction's routes with the learned potential PET-MAD (232 atoms): 639 s on 16 vCPUs (Intel Xeon).", "r²SCAN elastic band in our DFT code (232 atoms): 577 s on 16 vCPUs (AMD EPYC).", "HSE06 relaxation in our DFT code (230 atoms): 186 s on 16 vCPUs (AMD EPYC).", "HSE06 single point with a search for lower states in our DFT code (230 atoms): 371 s on 32 vCPUs (AMD EPYC).", "HSE06 relaxation of a reaction's end in our DFT code, 2 runs (232 atoms): 20 to 21 s each on one H200.", "HSE06 elastic band in our DFT code (232 atoms): 83 s on one H200.", "HSE06 single point with a search for lower states in our DFT code, 3 runs (232 atoms): 28 to 33 s each on one H200.", "HISS single point with a search for lower states in our DFT code, 3 runs (232 atoms): 47 to 54 s each on one H200.", "HISS single point with a search for lower states in our DFT code (230 atoms): 462 s on 32 vCPUs (AMD EPYC).", "RPBE single point with a search for lower states in our DFT code, 4 runs (230 to 232 atoms): 73 to 107 s each on 16 vCPUs (AMD EPYC, Intel Xeon).", "r²SCAN+rVV10 single point with a search for lower states in our DFT code, 4 runs (230 to 232 atoms): 91 to 144 s each on 16 vCPUs (AMD EPYC).", "r²SCAN displacements of hydrogen in our DFT code, 3 runs (232 atoms): 271 to 317 s each on 16 vCPUs (AMD EPYC, Intel Xeon)."]}